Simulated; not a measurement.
{"material": "an amorphous solid of 55.0% SiO₂, 25.0% Na₂O, 11.0% CaO, 8.0% MgO, 1.0% Al₂O₃ by moles", "nominal_atomic_percent": {"Al": 0.71, "Ca": 3.89, "Mg": 2.83, "Na": 17.67, "O": 55.48, "Si": 19.43}, "how_its_cells_were_made": "The learned potential PET-MAD-S 1.6 cooled 6 melts of about 100 atoms (starting temperature 3600 to 4000 K) at 79 to 87 K/ps, with its pressure corrected to DFT's, to 45% of their starting temperature, and then to 300 K in a few ps. VASP, in r²SCAN+rVV10 without spin, then relaxed each glass's atoms and volume at 0 K. Springs kept the hot anions from pairing. So fast a quench leaves more disorder than a real glass has, and the composition may really crystallise or unmix.", "cell": "Number 4 of 6. One cell's values scatter about the glass's.", "atoms_in_the_cell": {"Al": 1, "Ca": 4, "Mg": 2, "Na": 19, "O": 57, "Si": 20}, "structure": {"method": "A learned potential's quench, last relaxed in r²SCAN+rVV10 by our DFT code.", "cubic_cell_side_angstrom": 11.262, "positions_angstrom": {"Al": [[1.48, 1.27, 6.47]], "Ca": [[7.92, 6.56, 4.24], [7.99, 5.95, 0.67], [9.18, 2.73, 5.67], [9.47, 0.4, 1.8]], "Mg": [[9.69, 4.55, 8.76], [2.15, 4.01, 2.2]], "Na": [[1.72, 1.64, 0.6], [1.88, 3.95, 9.44], [6.53, 1.75, 6.8], [0.9, 10.09, 0.86], [2.27, 7.14, 1.74], [10.22, 9.89, 10.02], [7.68, 1.54, 9.52], [7.31, 9.21, 1.59], [3.74, 9.78, 10.42], [3.03, 7.11, 6.03], [7.42, 9.85, 5.39], [4.45, 2.25, 3.49], [9.02, 8.03, 7.67], [1.01, 9.45, 7.69], [4.17, 10.97, 5.66], [7.58, 3.5, 2.5], [10.03, 10.74, 4.64], [1.83, 9.37, 4.1], [0.41, 6.86, 7.41]], "O": [[7.9, 10.74, 3.3], [1.0, 1.77, 9.37], [2.13, 0.71, 4.98], [9.86, 9.55, 1.1], [11.1, 8.38, 3.19], [10.78, 7.77, 9.34], [9.38, 4.12, 1.26], [5.67, 5.43, 10.18], [1.18, 5.39, 3.08], [4.05, 4.29, 2.59], [4.3, 3.28, 9.31], [7.64, 0.37, 0.33], [4.38, 6.32, 1.03], [8.96, 7.24, 2.12], [1.7, 6.42, 10.23], [6.56, 7.61, 0.07], [1.95, 2.92, 6.78], [5.18, 9.18, 2.8], [6.29, 1.48, 2.33], [10.17, 3.15, 10.2], [8.5, 0.61, 6.54], [2.39, 7.82, 8.03], [8.38, 5.89, 8.06], [6.35, 7.96, 4.84], [0.61, 8.32, 5.67], [9.76, 0.94, 8.93], [3.34, 0.98, 10.06], [2.32, 0.26, 7.64], [1.54, 5.45, 5.77], [11.0, 1.07, 6.55], [6.04, 0.85, 4.83], [11.23, 3.81, 5.15], [3.56, 5.54, 8.58], [2.16, 2.19, 2.73], [9.2, 8.43, 5.14], [10.09, 10.0, 7.66], [7.75, 4.7, 5.65], [5.07, 10.85, 0.89], [10.47, 6.26, 4.67], [3.36, 11.2, 2.95], [0.89, 3.83, 0.59], [10.44, 5.52, 10.59], [4.13, 7.59, 10.06], [2.95, 9.25, 1.27], [1.47, 10.42, 9.9], [8.29, 3.36, 7.83], [8.41, 1.92, 3.78], [5.94, 4.63, 7.66], [0.12, 7.48, 0.77], [5.63, 1.03, 8.63], [0.59, 11.26, 2.93], [4.37, 6.74, 3.57], [10.86, 0.88, 0.12], [3.8, 8.88, 5.0], [5.54, 1.95, 11.13], [0.13, 4.56, 7.83], [6.52, 5.49, 2.44]], "Si": [[0.12, 6.9, 10.49], [10.61, 4.12, 0.27], [7.57, 4.73, 7.25], [7.16, 0.86, 3.68], [4.94, 4.72, 8.91], [4.09, 10.08, 2.0], [6.2, 0.8, 0.85], [10.23, 8.17, 1.8], [1.93, 0.75, 3.37], [0.48, 5.28, 4.47], [4.95, 8.2, 4.13], [9.8, 0.26, 7.39], [4.76, 1.75, 9.7], [10.75, 1.62, 10.0], [2.9, 6.93, 9.19], [4.9, 5.63, 2.46], [5.24, 6.82, 11.0], [10.65, 7.93, 4.74], [2.02, 0.46, 9.21], [0.93, 4.1, 6.53]]}}, "density": {"method": "The volume that VASP's r²SCAN+rVV10 gave after the learned potential's quench.", "known_error": "It was 4% from the measured density (root mean square) in 45 oxide glasses and dense films.", "g_per_cm3": 2.5}, "thermal_conductivity": {"method": "Calculated by the harmonic theory of Allen and Feldman, in r²SCAN+rVV10 without spin, by our plane-wave PAW DFT code. That relaxed the cell's atoms again at its volume, to 0.003 eV/Å, and found its force constants by perturbation theory, at 500 eV and Γ. They were interpolated to 4×4×4 wavevectors, with the long-ranged forces of the Born charges. A mode's diffusivity sums its couplings to the others by the heat flux, and we gave that sum's delta function a Gaussian's standard deviation of 1.1 meV, which is four spacings of the lower half of the modes. The modes have Bose–Einstein statistics, and the structure is frozen at every temperature. Anharmonicity, the long free paths of sound waves, any electrons' heat and a film's interfaces are left out.", "known_error": "It usually reads low, and it failed its check on films. For about 55 bulk oxide glasses at room temperature, it gave a median 0.8 of the measured value, and 0.65 to 1.1 for eight in ten. About a quarter of those were measured as diffusivities, which we multiplied by our own heat capacities. For 19 oxide and nitride films the median was 0.8 too, but that range was 0.5 to 1.6, and it predicted the changes between one laboratory's films no better than assuming none. In–Zn and In–Ga–Zn oxides read 0.45 to 0.75, and no oxide of Hf or Zr could be checked. Other temperatures are nearly unchecked, and the cold values can be much lower still, as Si₃N₄'s was at 100 K.", "at_300_k_w_per_m_k": 0.749, "along_x_y_and_z_at_300_k_w_per_m_k": [0.771, 0.736, 0.74], "by_temperature_w_per_m_k": {"100 K": 0.442, "150 K": 0.576, "200 K": 0.657, "250 K": 0.711, "300 K": 0.749, "400 K": 0.799, "500 K": 0.829, "600 K": 0.849}}, "dielectric_response": {"method": "Perturbation theory in r²SCAN+rVV10 by our DFT code, on a shifted 2×2×2 mesh, with the ions' part from the harmonic modes at Γ. One soft mode can dominate that part in a cell.", "known_error": "These weren't themselves checked against measurements. In 356 oxide cells both constants were a median 2% above those of a method in VASP, whose static constant erred by about 25% against measured oxides. That one was 1.6 to 1.8 times too high for five of nine films with much La or Zr, and only 0.4 to 0.6 of the four highest measured constants, those of Nb₂O₅, SrTa₂O₆, LaLuO₃ and a bismuth borate.", "electronic_dielectric_constant": 2.32, "static_dielectric_constant": 6.76, "mean_born_charges_e": {"Al": 2.58, "Ca": 2.25, "Mg": 1.9, "Na": 1.06, "O": -1.63, "Si": 2.87}}, "run_times": ["r²SCAN+rVV10 relaxation, perturbation theory with a field and Allen–Feldman sums in our DFT code (103 atoms): 564 s on 16 vCPUs (AMD EPYC)."]}